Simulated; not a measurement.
{"formula": "CsTlPbBi2", "space_group": "I-4m2", "property": "electric field gradients and quadrupole couplings", "method": {"name": "r²SCAN+rVV10", "program": "dft", "known_error": "In our tests on 74 crystals, 83 quadrupole couplings of various elements lay typically 10% from the measured ones, and within 25% four times in five, though small ones can be far off."}, "notes": ["The gradients are for atoms at rest. Vzz is the tensor's principal value of largest size. A coupling is the size of eQVzz/h, for the isotope's tabulated quadrupole moment Q (Stone, IAEA, INDC(NDS)-0833, 2021, and for Bi arXiv:2503.19488). The gradients are calculated with harder PAW data than usual, which can change the gradients at elements other than Bi by about a tenth.", "Spin–orbit coupling is left out, which can move the gradients at and beside Tl, Pb and Bi. In our tests it moved some heavy elements' by next to nothing, and Bi's in Bi₂Se₃ by over half."], "caution": "Some of these results are doubtful; see the notes after them.", "values": {"sites": {"Cs": {"Vzz_1e21_V_per_m2": 3.88, "asymmetry": 0.0, "isotope": "133Cs", "quadrupole_coupling_size_MHz": 0.322, "highest_NQR_line_MHz": 0.069}, "Tl": {"Vzz_1e21_V_per_m2": -1.96, "asymmetry": 0.0}, "Pb": {"Vzz_1e21_V_per_m2": -3.37, "asymmetry": 0.0}, "Bi": {"Vzz_1e21_V_per_m2": 41.3, "asymmetry": 0.47, "Vzz_axis": "along c (towards a neighbouring Bi)", "isotope": "209Bi", "quadrupole_coupling_size_MHz": 421, "highest_NQR_line_MHz": 69.0}}}, "structure": {"cell": {"a": 5.402, "c": 13.393}, "sites": [["Cs", "2a", 0, 0, 0], ["Tl", "2c", 0, 0.5, 0.25], ["Pb", "2d", 0, 0.5, 0.75], ["Bi", "4e", 0, 0, 0.3839]], "relaxed_in": "r²SCAN+rVV10", "starting_structure": "a calculated one from the Alexandria database"}, "ground_state": {"method": "r²SCAN+rVV10", "program": "dft", "energy_above_hull_meV_per_atom": 0, "magnetic_order": "none"}, "notes_on_the_results": {"notes": ["By Löwdin's projections, Bi's p orbital along the axis of Vzz holds 0.96 electrons, and the two across it 1.14 each on average. These counts move charge from anions to cations, so they compare only between sites with like neighbours, and to about 0.03 electron. In our tests an imbalance of under 0.2 electron followed the gradient poorly.", "At Cs, Tl and Pb, a coarser mesh of k-points may change the gradient by up to a quarter, or by 0.04 × 10²¹ V/m² where it is small."]}, "run_times": {"this_property": ["r²SCAN+rVV10 single point with electric field gradients (5 atoms, 2,025 k-points, 800 eV cutoff): 72 s on 16 vCPUs (Intel Xeon).", "r²SCAN+rVV10 single point with electric field gradients (5 atoms, 972 k-points, 800 eV cutoff): 1.8 min on 4 vCPUs (Intel Xeon).", "r²SCAN+rVV10 single point (5 atoms, 512 k-points): 25 s on 4 vCPUs (Intel Xeon).", "Together these used 28 vCPU-minutes."]}}